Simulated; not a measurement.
{"formula": "CsTi3Bi5", "space_group": "P6/mmm", "property": "relaxed structure and ground state", "method": {"name": "RPBE", "program": "dft", "in_general": "The crystal is relaxed with density functional theory in a plane-wave PAW code, using RPBE, a GGA functional, with spin. DFT starts from a learned potential's guess (PET-MAD or PET-OMat) where that lies near the starting structure, and from the starting structure too where the guess goes far. A few collinear magnetic orders are tried wherever a moment survives, and the relaxation keeps the starting symmetry unless such an order lowers it. All this is at 0 K, for perfectly ordered crystals, without zero-point energy, spin–orbit coupling, a Hubbard U or long-range dispersion forces."}, "structure": {"cell": {"a": 5.879, "c": 10.5}, "sites": [["Cs", "1a", 0, 0, 0], ["Ti", "3g", 0.5, 0, 0.5], ["Bi", "1b", 0, 0, 0.5], ["Bi", "4h", "1/3", "2/3", 0.2646]], "relaxed_in": "RPBE", "starting_structure": "a calculated one from the Open Quantum Materials Database", "before_relaxation": {"space_group": "P6/mmm", "cell": {"a": 5.799, "c": 9.372}, "sites": [["Cs", "1a", 0, 0, 0], ["Ti", "3g", 0.5, 0, 0.5], ["Bi", "1b", 0, 0, 0.5], ["Bi", "4h", "1/3", "2/3", 0.2387]]}}, "values": {"volume_Å3_per_atom": 34.92, "density_g_per_cm3": 6.98, "formation_energy_eV_per_atom": -0.313, "band_gap_eV": 0.0, "magnetic_order": "none"}, "notes_on_the_results": {"notes": ["Relaxed CsTi₃Bi₅: space group P6/mmm, 9 atoms in the primitive cell, 34.92 Å³ per atom, 6.98 g/cm³", "Neighbours: Cs has 12 Bi at 4.39 Å [2 more Bi at 5.25 Å]. Ti has 4 Ti at 2.94 Å and 6 Bi (2 at 2.94 and 4 at 3.00 Å). Bi1 has 6 Ti at 2.94 Å. Bi2 has 3 Ti at 3.00 Å, 3 Bi at 3.39 Å and 3 Cs at 4.39 Å [3 more Bi at 4.20 Å].", "Formation energy: −0.313 eV per atom, from bcc Cs (space group Im-3m), hcp Ti (space group P6_3/mmc) and rhombohedral Bi (space group R-3m).", "Magnetism: no moments. No lower state came from starting with parallel or opposed spins.", "Band gap (RPBE): none, so it is a metal. The density of states at the Fermi level, averaged over about 0.1 eV, is 0.61 per eV per atom."]}, "run_times": {"this_calculation": ["The learned potential PET-MAD, first guess at the structure, which DFT may not use (9 atoms): 19 s on 4 vCPUs (AMD EPYC).", "RPBE single point, 7 runs: from 15 s (9 atoms, 144 k-points, light settings) to 45 s (18 atoms, 72 k-points, spin-polarised, light settings) on 4 vCPUs (Intel Xeon), summing to 3.0 min.", "RPBE single point, 2 runs (18 atoms, 72 k-points, spin-polarised, light settings): 18 to 28 s each on 16 vCPUs (Intel Xeon).", "RPBE relaxation, 2 runs (9 atoms, 196 k-points): 27 s (2 steps) and 49 s (6 steps) on 4 vCPUs (Intel Xeon).", "RPBE relaxation (9 atoms, 405 k-points, 2 steps): 6 s on 16 vCPUs (Intel Xeon).", "RPBE single point with band energies (9 atoms, 196 k-points, bands at 88 k-points): 43 s on 4 vCPUs (Intel Xeon).", "Together these used 35 vCPU-minutes."]}}